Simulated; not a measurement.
{"formula": "Bi2I4O13", "space_group": "P2_12_12_1", "property": "a calculation that gave no result", "of": "a U for most anions' p and metals' d shells, and the gap", "method": {"name": "ACBN0, starting from the crystal as relaxed in r²SCAN", "program": "Octopus 16.4", "in_general": "ACBN0 gives most anions' p shells and most metals' filled or filling d shells a U, from their Hartree–Fock energy, self-consistently in PBEsol without spin–orbit coupling. Its orbitals aren't orthogonalised, which can change gaps by 1 eV. A magnet starts from its ground state's order, and its orbitals' states aren't searched. On 67 crystals, four magnetic, our tests missed measured gaps by 0.5 eV on average, and by up to 2.4. Our own scripts read the gaps from them."}, "notes": ["Its times may leave out other runs that it had begun."], "structure": {"cell": {"a": 5.763, "b": 12.386, "c": 16.952}, "sites": [["Bi", "4a", 0.2115, 0.1535, 0.174], ["Bi", "4a", 0.2317, 0.5127, 0.2031], ["I", "4a", 0.0607, 0.1409, 0.9694], ["I", "4a", 0.1172, 0.5485, 0.9272], ["I", "4a", 0.1839, 0.8286, 0.2368], ["I", "4a", 0.2377, 0.8334, 0.9099], ["O", "4a", 0.0257, 0.0695, 0.3968], ["O", "4a", 0.0384, 0.5076, 0.5588], ["O", "4a", 0.0408, 0.6324, 0.4263], ["O", "4a", 0.0619, 0.1673, 0.5574], ["O", "4a", 0.0787, 0.5358, 0.8203], ["O", "4a", 0.094, 0.9446, 0.5509], ["O", "4a", 0.087, 0.3307, 0.2028], ["O", "4a", 0.0902, 0.8465, 0.8145], ["O", "4a", 0.1012, 0.2897, 0.39], ["O", "4a", 0.0908, 0.9829, 0.2239], ["O", "4a", 0.1068, 0.1528, 0.8147], ["O", "4a", 0.1322, 0.6671, 0.2633], ["O", "4a", 0.1923, 0.717, 0.5606]], "relaxed_in": "r²SCAN", "starting_structure": "a measured one from the Crystallography Open Database"}, "notes_on_the_results": {"notes": ["It was stopped before it finished."]}, "run_times": {"this_calculation": ["Octopus, PBEsol ACBN0 self-consistent DFT+U ground state, unfinished (76 atoms, 16 k-points, 34×74×100 real-space grid): 28 min on 60 vCPUs (Intel Xeon)."]}}